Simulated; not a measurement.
{"formula": "KHSeO3", "space_group": "P-1", "property": "Seebeck coefficient against doping and temperature", "of": {"carriers": "electrons"}, "method": {"name": "Boltzmann equation at a constant relaxation time, on HSE06's bands with spin–orbit coupling, as our own script fitted them to its levels and r²SCAN's", "program": "The DFT code and BoltzTraP2 26.3.1", "known_error": "In our only tests with gaps over 1 eV in r²SCAN, on three oxides and TiCoSb, whose gaps reach 2.2 eV, it fell short of all 14 measured coefficients, typically by a third."}, "notes": ["BoltzTraP2 interpolated the bands from 360 k-points that symmetry leaves distinct, and misses further points near the edges by about 1 meV.", "Each mass is that of one parabolic band with as many electrons and the same conductivity or Seebeck coefficient.", "The values without an axis are for grains of all orientations side by side. In so low a symmetry the axes are the conductivity's principal ones, which are found anew at each doping and temperature.", "While one sign of carrier conducts, the coefficient depends on how the relaxation time changes with energy, and not on its length. The second set of values has scattering in proportion to the density of states, which in doped crystals missed measurements by more, nearly always falling short, and sometimes had the wrong sign.", "The highest power factor is sought among the dopings of 10¹⁷ to 10²¹ per cm³ that give the coefficient the carriers' own sign, and leave the Fermi level within 0.5 eV of the gap.", "Doping only moves the Fermi level in the static crystal's bands, which is crude at 10²¹ per cm³. Phonon drag and polarons are left out, and whether the crystal can be so doped or so heated isn't calculated.", "The remaining notes are on the crystal's structure and ground state.", "The gap in r²SCAN is typically 20 to 30% too narrow, by our tests."], "structure": {"cell": {"a": 5.001, "b": 5.723, "c": 6.697, "alpha": 109.57, "beta": 107.19, "gamma": 91.27}, "sites": [["K", "2i", 0.1401, 0.3606, 0.2755], ["H", "2i", 0.2391, 0.8992, 0.4524], ["Se", "2i", 0.4439, 0.1764, 0.8251], ["O", "2i", 0.2226, 0.8471, 0.1795], ["O", "2i", 0.2625, 0.8876, 0.602], ["O", "2i", 0.3449, 0.3955, 0.7177]], "relaxed_in": "r²SCAN", "starting_structure": "a calculated one from the Materials Project"}, "values": {"net_doping_per_cm3": [1e+18, 1e+19, 1e+20, 1e+21], "seebeck_coefficient_microvolt_per_K": {"300 K": [-608, -411, -219, -71], "600 K": [-698, -499, -304, -128], "900 K": [-748, -549, -352, -165]}, "seebeck_coefficient_with_scattering_by_density_of_states_microvolt_per_K": {"300 K": [-557, -360, -173, -37], "600 K": [-643, -445, -250, -77], "900 K": [-692, -494, -297, -112]}, "seebeck_coefficient_by_axis_microvolt_per_K": {"best conducting": {"300 K": [-612, -414, -222, -72], "600 K": [-700, -502, -306, -128], "900 K": [-748, -549, -352, -164]}, "second": {"300 K": [-605, -407, -215, -71], "600 K": [-696, -498, -302, -129], "900 K": [-748, -550, -353, -166]}, "third": {"300 K": [-608, -411, -219, -67], "600 K": [-694, -495, -299, -122], "900 K": [-746, -548, -351, -166]}}, "conductivity_over_relaxation_time_1e18_per_ohm_m_s": {"300 K": [0.02, 0.2, 1.9, 17], "600 K": [0.017, 0.17, 1.7, 15], "900 K": [0.015, 0.15, 1.5, 13]}, "conductivity_over_relaxation_time_by_axis_1e18_per_ohm_m_s": {"best conducting": {"300 K": [0.027, 0.27, 2.7, 24], "600 K": [0.025, 0.25, 2.4, 22], "900 K": [0.021, 0.21, 2.1, 19]}, "second": {"300 K": [0.024, 0.24, 2.3, 19], "600 K": [0.021, 0.21, 2.0, 18], "900 K": [0.018, 0.18, 1.8, 16]}, "third": {"300 K": [0.0078, 0.078, 0.77, 6.4], "600 K": [0.0068, 0.068, 0.67, 5.8], "900 K": [0.0058, 0.058, 0.57, 5.1]}}, "fermi_level_above_the_conduction_band_bottom_eV": {"300 K": [-0.12, -0.06, 0.01, 0.13], "600 K": [-0.3, -0.18, -0.05, 0.11], "900 K": [-0.5, -0.32, -0.14, 0.08]}, "conductivity_mass_in_electron_masses": {"300 K": [1.4, 1.4, 1.5, 1.7], "600 K": [1.6, 1.6, 1.6, 1.9], "900 K": [1.9, 1.9, 1.9, 2.1]}, "seebeck_mass_in_electron_masses": {"300 K": [2.4, 2.4, 2.4, 2.4], "600 K": [2.4, 2.4, 2.4, 2.4], "900 K": [2.4, 2.4, 2.4, 2.3]}, "highest_power_factor_over_relaxation_time_1e10_W_per_m_K2_s": {"300 K": 11, "600 K": 25, "900 K": 37}, "doping_at_that_power_factor_per_cm3": {"300 K": 3e+20, "600 K": 7e+20, "900 K": 1e+21}, "seebeck_coefficient_at_that_power_factor_microvolt_per_K": {"300 K": -147, "600 K": -153, "900 K": -168}, "gap_of_these_bands_eV": 5.78}, "ground_state": {"method": "r²SCAN", "program": "dft", "energy_above_hull_meV_per_atom": 0, "magnetic_order": "none"}, "notes_on_the_results": {"notes": ["The bands are r²SCAN's, corrected by a fit to HSE06's own levels at 50 k-points. Near the edges the fit misses a point that is left out of it by about 3 meV, on average.", "The bands have a gap of 5.78 eV, against a gap of 4.79 eV in r²SCAN with spin–orbit coupling.", "Within 0.3 eV of their bottom, the conduction bands have minima at a point near k = (0.42, 0.15, −0.03) (2 valleys) and at the zone-boundary point k = (0.5, 0, 0) (one valley, 0.16 eV higher). Here k is in the reciprocal axes of the conventional cell. Valleys with a barrier of under 15 meV between them count as one."]}, "run_times": {"this_property": ["r²SCAN+SOC single point with band energies, 5 runs (12 atoms, 60 k-points): from 6 s (bands at 19 k-points) to 26 s (bands at 43 k-points) on 16 vCPUs, summing to 69 s.", "Gaussian-process model of a hybrid's correction to the bands, 3 runs: 2 s each on 4 vCPUs (AMD EPYC), summing to 6 s.", "HSE06+SOC single point with band energies, 2 runs (12 atoms, 36 k-points, light settings): 32 s (bands at 13 k-points) and 37 s (bands at 18 k-points) on 16 vCPUs (AMD EPYC).", "BoltzTraP2, band interpolation and Boltzmann transport (12 atoms, 9 bands, 360 irreducible k-points): 7 s on 4 vCPUs (AMD EPYC).", "BoltzTraP2, band interpolation and search for valleys (12 atoms, 9 bands, 360 irreducible k-points): 4 s on 4 vCPUs (AMD EPYC).", "Together these used 38 vCPU-minutes."]}}